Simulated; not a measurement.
{"formula": "Sc2HfVO6", "space_group": "R3", "property": "infrared spectrum", "method": {"name": "r²SCAN+U (U = 1 eV on V), from the harmonic vibrations at Γ and the Born charges, with those charges from Berry phases, and with the electronic permittivity in HSE06", "program": "dft", "known_error": "In our tests of r²SCAN on 200 measured infrared and Raman lines of 41 crystals, half of the frequencies were within 1.6% and nine in ten within 7%, soft ones worst, but no intensity was compared with a measurement; none of those tests was on a magnet."}, "notes": ["In our tests HSE06's electronic permittivity was 5% below the measured one in MnO, and 7 to 25% below PBEsol+U's in four oxides.", "By symmetry, the optical modes are 9A + 9E, seen in both Raman and infrared spectra.", "Only a few kinds of bond are examined in naming a mode's motion, so it may also stretch others.", "The magnetic order has less symmetry than the atoms, and the modes are averaged over its domains, so any splitting that it causes is left out.", "The lines are at their harmonic, transverse frequencies. Stability away from Γ wasn't calculated. Intensities are areas, averaged over directions and for a mole of the formula as it's written. A relative one has the largest as 100. Brackets give the direction of the field that is absorbed. Only the main shares of the kinetic energy are given.", "The values leave out spin–orbit coupling.", "The remaining notes are on the crystal's structure and ground state.", "In our tests on oxides, the gap in r²SCAN with a U missed measured ones by 0.5 eV on average, and was about as often too wide as too narrow.", "r²SCAN+U can choose the wrong magnetic order, or give one to a crystal that really has none."], "values": {"infrared_active_lines": 18, "strongest_line_cm-1": 418, "its_intensity_km_per_mol": 2729, "total_intensity_km_per_mol": 9909, "highest_polar_longitudinal_frequency_cm-1": 711, "lines": [{"frequency_cm-1": 170, "symmetry": "A (∥ c)", "relative_intensity": 2, "raman_active": true, "kinetic_energy": "Hf 39%, Sc 36%, V 17%"}, {"frequency_cm-1": 199, "symmetry": "E (⊥ c)", "relative_intensity": 4, "raman_active": true, "kinetic_energy": "Hf 46%, Sc 27%, V 17%"}, {"frequency_cm-1": 251, "symmetry": "A (∥ c)", "relative_intensity": 4, "raman_active": true, "kinetic_energy": "Sc 51%, V 43%"}, {"frequency_cm-1": 258, "symmetry": "E (⊥ c)", "relative_intensity": 8, "raman_active": true, "kinetic_energy": "Sc 50%, V 45%"}, {"frequency_cm-1": 277, "symmetry": "E (⊥ c)", "relative_intensity": 12, "raman_active": true, "kinetic_energy": "O 87%"}, {"frequency_cm-1": 304, "symmetry": "A (∥ c)", "relative_intensity": 41, "raman_active": true, "kinetic_energy": "O 79%"}, {"frequency_cm-1": 313, "symmetry": "E (⊥ c)", "relative_intensity": 13, "raman_active": true, "kinetic_energy": "Sc 55%, O 33%", "motion": "stretches Sc–O"}, {"frequency_cm-1": 338, "symmetry": "E (⊥ c)", "relative_intensity": 73, "raman_active": true, "kinetic_energy": "O 74%"}, {"frequency_cm-1": 350, "symmetry": "A (∥ c)", "relative_intensity": 5, "raman_active": true, "kinetic_energy": "Sc 67%", "motion": "stretches Sc–O"}, {"frequency_cm-1": 355, "symmetry": "A (∥ c)", "relative_intensity": 2, "raman_active": true, "kinetic_energy": "O 85%"}, {"frequency_cm-1": 418, "symmetry": "E (⊥ c)", "relative_intensity": 100, "raman_active": true, "kinetic_energy": "O 84%", "motion": "stretches Sc–O"}, {"frequency_cm-1": 432, "symmetry": "A (∥ c)", "relative_intensity": 41, "raman_active": true, "kinetic_energy": "O 93%", "motion": "stretches Sc–O"}, {"frequency_cm-1": 447, "symmetry": "E (⊥ c)", "relative_intensity": 6, "raman_active": true, "kinetic_energy": "O 90%"}, {"frequency_cm-1": 475, "symmetry": "A (∥ c)", "relative_intensity": 14, "raman_active": true, "kinetic_energy": "O 97%", "motion": "stretches Hf–O"}, {"frequency_cm-1": 513, "symmetry": "E (⊥ c)", "relative_intensity": 20, "raman_active": true, "kinetic_energy": "O 94%", "motion": "stretches Sc–O"}, {"frequency_cm-1": 558, "symmetry": "E (⊥ c)", "relative_intensity": 18, "raman_active": true, "kinetic_energy": "O 98%", "motion": "stretches Hf–O"}, {"frequency_cm-1": 605, "symmetry": "A (∥ c)", "relative_intensity": 1, "raman_active": true, "kinetic_energy": "O 99%", "motion": "stretches Sc–O"}, {"frequency_cm-1": 671, "symmetry": "A (∥ c)", "relative_intensity": 2, "raman_active": true, "kinetic_energy": "O 100%", "motion": "stretches Hf–O"}]}, "structure": {"cell": {"a": 5.333, "c": 14.326}, "sites": [["Sc", "3a", 0, 0, 0], ["Sc", "3a", 0, 0, 0.4956], ["Hf", "3a", 0, 0, 0.2076], ["V", "3a", 0, 0, 0.7025], ["O", "9b", 0.0061, 0.7091, 0.1052], ["O", "9b", 0.0312, 0.3581, 0.2695]], "relaxed_in": "r²SCAN+U (U = 1 eV on V)", "starting_structure": "a calculated one from the Alexandria database"}, "ground_state": {"method": "r²SCAN+U", "program": "dft", "energy_above_hull_meV_per_atom": 47, "magnetic_order": "antiferromagnetic"}, "notes_on_the_results": {"notes": ["The Born charges, as means over directions and each element's atoms, are 4.02 for Sc, 5.12 for Hf, 1.63 for V and −2.47 for O. A line's dipole needn't follow from the mean Born charges, since their principal values run from −3.47 to −1.52 for O."]}, "run_times": {"this_property": ["r²SCAN+U finite-difference Γ-point phonons with their ground state (20 atoms, 64 k-points, spin-polarised): 49 min on 16 vCPUs (Intel Xeon).", "r²SCAN+U single point with Berry-phase polarisation, 61 runs (20 atoms, 120 k-points, spin-polarised): 36 s to 4.4 min each on 16 vCPUs, summing to 62 min.", "HSE06 single point (20 atoms, 18 k-points, spin-polarised): 1.9 min on 16 vCPUs (Intel Xeon).", "HSE06 DFPT permittivity and Born charges with their ground state (20 atoms, 18 k-points, further k-points of its own for the field's response, spin-polarised): 8.8 min on 16 vCPUs (Intel Xeon).", "Together these used 32 vCPU-hours."]}}